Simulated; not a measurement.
{"formula": "Mn3Sc3S8", "space_group": "C2/m", "property": "relaxed structure and formation energy", "method": {"name": "r²SCAN", "program": "dft", "known_error": "On compounds other than oxides and halides in our tests, it missed measured formation enthalpies by 0.06 eV per atom and volumes by 1.6% on average. Its competing phases and elements may have used any of our builds. Put on one zero, their energies agreed within 0.13 meV per atom in nine of ten, but about one magnetic run in fifty ended in another state."}, "notes": ["A learned potential took the relaxation's first steps, and DFT finished it. No distortion of lower symmetry was looked for, except any that an order of spins or orbitals brings, so the crystal may be unstable against one.", "The hull is built from a list of measured and predicted phases of these elements, in the same method. Most of those were relaxed by a learned potential and then loosely by DFT, which in a few left the potential's cell as it was.", "In our tests the cohesive energies of 22 transition metals missed by 0.4 eV per atom on average, and a compound carries its elements' errors in proportion.", "A label such as Mn1 counts that element's sites, in the structure's order.", "Our list of phases has no other structure of this formula, so none was compared.", "Its gap is called direct or indirect in the zone of the magnetic cell, which is twice as large as the crystal's primitive cell and folds its bands.", "r²SCAN can choose the wrong magnetic order, or give one to a crystal that really has none."], "caution": "Some of these results are doubtful; see the notes after them.", "values": {"formation_energy_eV_per_atom": -1.649, "energy_above_hull_meV_per_atom": 22, "cohesive_energy_eV_per_atom": 4.89, "band_gap_eV": 0.47, "gap_is_direct": false, "least_direct_gap_eV": 0.56, "density_g_per_cm3": 3.18, "volume_Å3_per_atom": 20.73, "magnetic_order": "antiferromagnetic", "kind_of_order_is_decided_in_this_method": false, "net_moment_μB_per_formula_unit": 0.0, "dimensions_of_bonding": 3, "is_polar": false, "nearest_neighbours_Å": {"Mn–S": 2.37, "Sc–S": 2.55}, "neighbours": {"Mn1": "6 S (4 at 2.43 and 2 at 2.67 Å) [MnS₆ octahedron]", "Mn2": "4 S (1 at 2.37, 1 at 2.39 and 2 at 2.42 Å) [MnS₄ tetrahedron]", "Sc1 and Sc2": "6 S at 2.55 to 2.60 Å [ScS₆ octahedron, angles 83 to 97°]", "S1": "1 Mn at 2.39 Å and 3 Sc (2 at 2.56 and 1 at 2.57 Å)", "S2": "2 Mn at 2.37 and 2.67 Å and 2 Sc at 2.55 Å", "S3": "2 Mn at 2.42 and 2.43 Å and 2 Sc at 2.58 and 2.60 Å"}, "shortest_distances_of_other_pairs_Å": {"Mn–Sc": 3.66, "Sc–Sc": 3.69}, "lowest_mixture_of_other_formulas": [{"formula": "MnSc2S4", "space_group": "Fd-3m", "share_of_atoms": 0.75, "formation_energy_eV_per_atom": -1.903, "structure_is_from": "the Materials Project"}, {"formula": "MnS", "space_group": "F-43m", "share_of_atoms": 0.143, "formation_energy_eV_per_atom": -1.12, "structure_is_from": "the Materials Project"}, {"formula": "MnS2", "space_group": "P-3m1", "share_of_atoms": 0.107, "formation_energy_eV_per_atom": -0.782, "structure_is_by_analogy": true}], "energy_above_that_mixture_meV_per_atom": 22}, "structure": {"cell": {"a": 12.965, "b": 7.386, "c": 7.326, "beta": 124.16}, "sites": [["Mn", "2a", 0, 0, 0], ["Mn", "4i", 0.3781, 0, 0.6303], ["Sc", "2c", 0, 0, 0.5], ["Sc", "4e", 0.25, 0.25, 0], ["S", "4i", 0.2391, 0, 0.7471], ["S", "4i", 0.2484, 0, 0.2389], ["S", "8j", 0.0077, 0.2315, 0.7713]], "relaxed_in": "r²SCAN", "before_relaxation": {"source": "a calculated one from the Alexandria database", "space_group": "R-3m", "cell": {"a": 7.449, "c": 18.139}, "sites": [["Mn", "3a", 0, 0, 0], ["Mn", "6c", 0, 0, 0.3757], ["Sc", "9d", 0.5, 0, 0.5], ["S", "6c", 0, 0, 0.2445], ["S", "18h", 0.1562, 0.8438, 0.0824]]}}, "notes_on_the_results": {"notes": ["The crystal's relaxation began in space group R-3m with 14 atoms in the primitive cell, and didn't keep that symmetry.", "Through its 6 S, Mn1 shares edges with 6 Sc, and corners with 6 Mn (Mn–S–Mn 125 to 126°). Through its 4 S, Mn2 shares corners with 3 Mn (Mn–S–Mn 125 to 126°) and 9 Sc. Through its 6 S, each Sc shares edges with 2 Mn and 4 Sc, and corners with 6 Mn.", "The formation energy is relative to antiferromagnetic δ-Mn (lower in r²SCAN than its usual form), hcp Sc (ferromagnetic in r²SCAN, unlike the real metal; the moments lower that metal by about 40 meV per Sc atom) and orthorhombic S₈.", "The MnS in the mixture lies 45 meV per atom below its usual form, which is in space group Fm-3m (COD 9008675).", "The magnetic order is undecided, since the lowest states are too close to rank with confidence.", "Against the structure on which the magnetic orders were first compared, the lowest one's relaxation strains the crystal by up to 2.0% and shifts atoms by up to 0.10 Å.", "Without a U, the gap in r²SCAN of a compound with moments on an open d shell can be several times too narrow."]}, "run_times": {"relaxation_and_ground_state": ["The learned potential PET-OMat, first guess at the structure, which DFT may not use (14 atoms): 10 s on 4 vCPUs (AMD EPYC).", "r²SCAN single point (14 atoms, 3×3×3 k-mesh, spin-polarised): 11 s on 4 vCPUs (AMD EPYC).", "r²SCAN single point, 20 runs (spin-polarised): from 8 s (14 atoms, 196 k-points, light settings) to 88 s (56 atoms, 64 k-points, light settings) on 16 vCPUs (AMD EPYC), summing to 8.1 min.", "r²SCAN relaxation, 4 runs (spin-polarised): from 13 s (14 atoms, 5×5×5 k-mesh, 5 steps) to 76 s (28 atoms, 72 k-points, 7 steps) on 16 vCPUs (AMD EPYC), summing to 2.8 min.", "r²SCAN single point with band energies, 3 runs (28 atoms, 200 k-points, spin-polarised): from 48 s (bands at 53 k-points) to 84 s (bands at 79 k-points) on 16 vCPUs (AMD EPYC), summing to 3.4 min.", "Together these used 3.9 vCPU-hours."]}}